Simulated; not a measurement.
{"formula": "Ba2FeF6", "space_group": "Cmce", "property": "band gap and magnetic moments under pressure", "method": {"name": "r²SCAN+U (U = 2.5 eV on Fe), from cells of slightly less and more volume with the shape and atoms relaxed, at 0 K", "program": "dft", "known_error": "In our tests of r²SCAN on nine mostly stiff crystals without moments, the gap's dE/d ln V was on average 1.0 eV from the measured one and its dE/dP 7 meV per GPa, though a soft crystal's error per GPa can be many times that, and those tests say nothing of a magnet's slopes."}, "notes": ["The remaining notes are on the crystal's structure and ground state.", "In our tests on five chlorides and bromides, the gap in r²SCAN with a U was up to 1.5 eV too narrow. We have tested no fluoride, whose gap may be several eV too narrow.", "r²SCAN+U can choose the wrong magnetic order, or give one to a crystal that really has none."], "caution": "Some of these results are doubtful; see the notes after them.", "values": {"gap_slope_with_pressure_meV_per_GPa": -16.8, "gap_slope_with_log_volume_eV": 0.99, "least_direct_gap_slope_with_log_volume_eV": 0.85, "log_moment_slope_with_log_volume": 0.02, "hydrostatic_bulk_modulus_GPa": 58.9}, "structure": {"cell": {"a": 17.39, "b": 6.111, "c": 6.108}, "sites": [["Ba", "8d", 0.3395, 0, 0], ["Fe", "4a", 0, 0, 0], ["F", "8e", 0.25, 0.2454, 0.25], ["F", "16g", 0.0793, 0.1616, 0.838]], "relaxed_in": "r²SCAN+U (U = 2.5 eV on Fe)", "starting_structure": "a calculated one from the Open Quantum Materials Database"}, "ground_state": {"method": "r²SCAN+U", "program": "dft", "energy_above_hull_meV_per_atom": 49, "band_gap_eV": 3.68, "magnetic_order": "ferromagnetic", "kind_of_order_is_decided_in_this_method": false}, "notes_on_the_results": {"notes": ["With 2% less and more volume (steps of 0.02 in ln V), and the shape and atoms relaxed, in the same magnetic order, the pressure changes by +1.24 and −1.12 GPa, which is a bulk modulus of 58.9 GPa. Each 1% of volume changes a by 0.20%, b by 0.40% and c by 0.40%.", "The r²SCAN+U gap changes by −21 meV when squeezed and by +19 meV when stretched, so dE/d ln V is 0.99 eV and dE/dP is −16.8 meV per GPa.", "The least direct gap changes by −18 meV when squeezed and by +16 meV when stretched, so its dE/d ln V is 0.85 eV and its dE/dP is −14.4 meV per GPa.", "The integral of the spin density's size, which is 0.45 μB per atom, changes by −0.04% when squeezed and by +0.04% when stretched, so d ln m/d ln V is 0.02. The net moment doesn't change.", "A slope of under 1 eV in the volume is within the method's error, so even its sign is unsure.", "The remaining notes are on the crystal's structure and ground state.", "The magnetic order is undecided, since the lowest states are too close to rank with confidence."]}, "run_times": {"this_property": ["r²SCAN+U relaxation in a fixed cell, 6 runs (18 atoms, 144 k-points, spin-polarised): from 21 s (1 step) to 46 s (4 steps) on 16 vCPUs (AMD EPYC), summing to 3.3 min.", "r²SCAN+U single point with band energies, 3 runs (18 atoms, 144 k-points, bands at 53 k-points, spin-polarised): 21 to 27 s each on 16 vCPUs (AMD EPYC), summing to 73 s.", "Together these used 73 vCPU-minutes."]}}